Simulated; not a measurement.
{"material": "amorphous SiO₂/largely crystalline HfO₂ with an oxide layer of 50% Al and 50% Ca, at 3.6×10¹⁴ cations/cm²", "family": "thinner and thicker dipole layers between amorphous silica and largely crystalline hafnia", "design": {"dopant": "Al", "codopant": "Ca", "share": 50, "cations": 4}, "added_cations_1e14_per_cm2": {"Al": 1.81, "Ca": 1.81}, "method": "Learned potentials made this structure. NEP89 quenched the two films, and PET-MAD relaxed them, and then, with every mass set to 25 u, melted the middle of the stack at 5000 K, held it at 3200 K for 4.5 ps, cooled it to 1400 K in 9 ps and then to 100 K, and relaxed it. r²SCAN at 500 eV (PAW, Γ point, dipole correction) then relaxed it for up to 12 steps, towards 0.12 eV/Å. Atoms tagged 0 stayed where the potentials put them, and those tagged 2 moved as one body. The undoped stacks' and crystalline oxides' values were calculated beforehand in the DFT code, with the same PAW files. A threshold shift is the vacuum step of a blank, which is the same stack with a layer of HfO₂, less this stack's. The blank's layer has as many cations as this one. What HSE06 adds to the blank is taken from a blank with eight. No cell was tested for whether bonds still join the silica to the hafnia.", "check_against_measurements": "At this dose the method failed its check. With La, Al and Y, mean shifts from the blank were 0.165 V off, where predicting no shift gives 0.166, though the three came out in the measured order. From the stack with no layer, which wasn't the check's zero, they were 0.05 V off. The measured values were interpolated or scaled from other doses, and the other elements and quantities are unchecked at this one. Measured with Al alone, in other stacks: +40 mV for each 10¹⁴/cm² (Suarez-Segovia et al., IEEE Electron Device Letters), and +0.12 V for 0.56 nm of its oxide (Zheng et al., IEEE Transactions on Electron Devices, 2022). No measured shift was compared for Ca.", "limits": "There is no silicon channel, gate metal or fixed charge, and the layer was put at the interface by hand. The potentials have no explicit long-range electrostatics. PET-MAD's energies favour large dipoles more than r²SCAN's do, so it probably exaggerates differences between layers. The slab's free faces can set its gap. The melt's height is fixed by an assumed volume for each oxide, which the added thickness mostly repeats.", "note": "This is one small glass. Its step scatters from glass to glass by 0.6 to 1.2 V, depending on the layer, so only the mean of many is a prediction. A state's shares are as the DFT code divides it among the atoms, and another division would give other shares.", "zero_of_the_shifts": "The blank only adds HfO₂ to HfO₂, which should shift nothing, yet its vacuum step lies 0.21 ± 0.05 V from that of the stack with no layer, for an unknown cause. So the zero of these shifts is unsure by about that much, and those from the blank were mostly more negative than the measured ones.", "threshold_shift_of_all_cells_V": {"mean": -0.305, "standard_error": 0.076, "cells": 128, "mean_from_the_stack_with_no_layer": -0.091}, "r2SCAN": {"vacuum_step_hafnia_less_silica_eV": -1.123, "slab_gap_eV": 4.302, "highest_filled_state_shares": {"O": 0.95, "Si": 0.01, "Hf": 0.03, "Al": 0.0, "Ca": 0.0}, "lowest_empty_state_shares": {"O": 0.4, "Si": 0.0, "Hf": 0.6, "Al": 0.0, "Ca": 0.0}, "threshold_shift_V": -0.476, "largest_force_left_eV_per_angstrom": 0.091, "dopants": {"Al": {"effective_coordination_number": 4.31, "oxygen_bond_angstrom": 1.796, "share_of_its_oxygens_on_Si": 0.67, "share_of_its_oxygens_on_Hf": 0.56}, "Ca": {"effective_coordination_number": 4.33, "oxygen_bond_angstrom": 2.287, "share_of_its_oxygens_on_Si": 0.8, "share_of_its_oxygens_on_Hf": 0.6}}, "Si_O_Si_bridges": 39, "oxygens_on_one_Si": 18, "O_O_bonds": 0}, "structure_from_the_learned_potentials": {"cell_angstrom": [10.5, 10.5, 28.0], "elements": "O O Si O O Si O Si Si O O O Si O O O O O O O O O O Si O O O O O Si Si O Si Si O O O O Si O O O O Si Si O Si Si Si O O Si Si O Si O O O Si O O O Si O Si O O Si O O O Si O O Hf O O O Hf O Hf O O O O O O Hf O O Hf O O O O O Hf O Hf O Hf O Hf O Hf Hf O Hf Hf Hf O Hf O O Hf O O Hf O Hf O Hf O O O O O O O O Hf Hf O Hf O O O O Hf O Hf O O O O Al O Ca O Al O Ca O", "tags": "101110010000011110111100011001100101111000100010100000101101001000011010121221211211122112111121122211222212222121212122112212211112111222211212111111111", "positions_angstrom": [[6.585, 6.832, 11.416], [4.267, 9.809, 8.969], [1.917, 0.481, 11.511], [8.434, 0.979, 15.859], [2.499, 0.167, 12.965], [1.011, 0.326, 6.922], [6.202, 9.382, 7.049], [7.181, 7.514, 12.965], [4.406, 6.244, 7.39], [1.91, 1.123, 5.82], [3.037, 5.492, 7.781], [6.726, 3.792, 5.361], [10.164, 8.204, 6.809], [1.112, 6.463, 10.177], [0.129, 7.274, 14.974], [6.049, 7.484, 14.188], [8.956, 3.575, 11.507], [7.624, 4.59, 7.779], [2.13, 5.892, 14.345], [7.559, 6.218, 16.234], [0.602, 1.366, 11.474], [1.91, 9.54, 10.644], [8.337, 10.475, 8.039], [10.288, 6.881, 9.35], [7.386, 8.302, 9.088], [1.904, 4.026, 9.522], [7.728, 8.764, 11.966], [5.408, 3.419, 7.643], [9.9, 5.67, 8.344], [1.74, 7.23, 15.231], [6.223, 6.172, 15.241], [10.489, 1.35, 7.627], [3.357, 1.663, 6.347], [1.763, 5.087, 10.743], [8.288, 2.269, 6.707], [0.868, 4.36, 11.914], [3.093, 5.325, 11.624], [10.364, 9.277, 17.028], [7.692, 7.806, 10.61], [9.252, 4.658, 5.857], [2.946, 2.609, 7.628], [0.332, 9.541, 6.196], [5.836, 4.998, 14.217], [2.288, 4.052, 7.956], [7.985, 3.82, 6.389], [8.599, 2.178, 9.343], [7.872, 2.785, 10.648], [4.647, 9.438, 7.428], [2.805, 10.287, 9.483], [0.233, 6.815, 6.174], [1.908, 10.267, 8.146], [6.268, 4.406, 8.632], [8.918, 1.454, 7.945], [4.84, 5.424, 6.025], [2.381, 10.256, 14.529], [10.433, 8.205, 8.423], [2.398, 8.624, 14.722], [2.992, 1.131, 10.401], [7.622, 9.087, 7.702], [9.118, 7.054, 10.453], [4.16, 0.255, 6.575], [5.475, 5.844, 8.599], [7.406, 10.317, 15.406], [4.175, 7.852, 7.181], [10.364, 5.351, 6.812], [8.543, 8.26, 6.649], [1.026, 4.237, 6.955], [7.463, 1.491, 13.179], [6.601, 3.82, 10.115], [4.233, 2.712, 5.431], [6.94, 0.103, 13.868], [5.255, 3.833, 6.046], [0.169, 4.275, 18.98], [6.651, 0.803, 22.579], [6.849, 2.31, 18.547], [6.654, 4.302, 22.589], [1.4, 0.801, 22.579], [0.559, 0.869, 19.004], [2.696, 9.543, 22.21], [2.085, 6.976, 16.818], [9.389, 4.235, 17.083], [9.421, 2.55, 20.82], [5.436, 0.702, 18.975], [9.242, 3.825, 15.213], [7.156, 1.648, 11.563], [9.093, 7.802, 22.631], [6.699, 6.049, 20.627], [4.329, 0.599, 17.067], [5.392, 4.442, 18.918], [6.696, 9.552, 20.622], [1.263, 6.059, 18.414], [3.029, 9.833, 17.801], [2.59, 4.522, 18.25], [8.091, 8.881, 15.317], [6.7, 2.559, 20.625], [0.871, 2.964, 13.82], [10.12, 1.825, 15.142], [1.448, 6.047, 20.627], [2.698, 2.546, 22.213], [6.652, 7.804, 22.58], [4.222, 4.012, 17.221], [3.173, 2.164, 17.681], [7.948, 9.549, 22.206], [4.168, 9.545, 20.82], [0.034, 0.8, 21.106], [7.948, 2.548, 22.21], [6.241, 10.135, 16.62], [7.948, 6.049, 22.212], [2.697, 6.044, 22.215], [0.033, 7.799, 21.106], [3.841, 7.796, 22.637], [6.581, 6.197, 18.291], [3.846, 4.295, 22.639], [7.787, 4.106, 18.198], [5.282, 7.797, 21.109], [8.012, 7.861, 18.18], [4.17, 6.047, 20.826], [6.95, 9.542, 18.56], [1.4, 7.796, 22.582], [0.037, 4.3, 21.11], [1.031, 0.429, 15.113], [1.201, 9.575, 18.403], [9.093, 0.797, 22.631], [9.42, 9.551, 20.814], [4.195, 3.31, 12.836], [3.841, 0.791, 22.633], [1.45, 2.556, 20.626], [3.708, 3.687, 15.282], [5.234, 5.88, 16.62], [10.119, 6.029, 17.235], [9.275, 7.806, 16.402], [5.287, 4.299, 21.113], [5.61, 2.472, 16.948], [1.451, 2.651, 18.531], [6.658, 2.578, 14.007], [4.173, 2.549, 20.826], [1.446, 9.547, 20.623], [9.096, 4.298, 22.633], [5.282, 0.797, 21.107], [5.585, 7.811, 18.944], [2.51, 4.157, 13.454], [1.404, 4.299, 22.588], [0.528, 7.793, 19.096], [9.421, 6.049, 20.823], [9.107, 1.68, 13.31], [5.176, 3.348, 14.289], [3.701, 0.388, 15.23], [10.004, 5.411, 13.699], [8.29, 6.536, 13.463], [10.36, 2.712, 12.249], [0.215, 2.667, 16.962], [5.297, 5.01, 11.81], [8.005, 0.741, 18.627]]}, "structure_after_r2SCAN": {"cell_angstrom": [10.5, 10.5, 28.0], "elements": "O O Si O O Si O Si Si O O O Si O O O O O O O O O O Si O O O O O Si Si O Si Si O O O O Si O O O O Si Si O Si Si Si O O Si Si O Si O O O Si O O O Si O Si O O Si O O O Si O O Hf O O O Hf O Hf O O O O O O Hf O O Hf O O O O O Hf O Hf O Hf O Hf O Hf Hf O Hf Hf Hf O Hf O O Hf O O Hf O Hf O Hf O O O O O O O O Hf Hf O Hf O O O O Hf O Hf O O O O Al O Ca O Al O Ca O", "tags": "101110010000011110111100011001100101111000100010100000101101001000011010121221211211122112111121122211222212222121212122112212211112111222211212111111111", "positions_angstrom": [[6.625, 6.949, 11.451], [4.267, 9.809, 8.969], [1.955, 0.635, 11.467], [8.485, 1.198, 15.8], [2.592, 0.394, 12.907], [1.011, 0.326, 6.922], [6.202, 9.382, 7.049], [7.2, 7.708, 12.961], [4.406, 6.244, 7.39], [1.91, 1.123, 5.82], [3.037, 5.492, 7.781], [6.726, 3.792, 5.361], [10.164, 8.204, 6.809], [1.153, 6.524, 10.124], [0.189, 7.573, 14.886], [6.061, 7.728, 14.164], [9.02, 3.7, 11.418], [7.624, 4.59, 7.779], [2.123, 6.104, 14.249], [7.602, 6.449, 16.201], [0.646, 1.527, 11.43], [1.92, 9.655, 10.671], [8.337, 10.475, 8.039], [10.288, 6.881, 9.35], [7.386, 8.302, 9.088], [1.911, 4.052, 9.526], [7.77, 8.905, 11.918], [5.408, 3.419, 7.643], [9.9, 5.67, 8.344], [1.797, 7.465, 15.129], [6.272, 6.408, 15.196], [10.489, 1.35, 7.627], [3.357, 1.663, 6.347], [1.799, 5.159, 10.708], [8.288, 2.269, 6.707], [0.891, 4.509, 11.901], [3.136, 5.426, 11.56], [10.353, 9.564, 16.974], [7.733, 7.881, 10.617], [9.252, 4.658, 5.857], [2.946, 2.609, 7.628], [0.332, 9.541, 6.196], [5.874, 5.236, 14.171], [2.288, 4.052, 7.956], [7.985, 3.82, 6.389], [8.599, 2.178, 9.343], [7.922, 2.871, 10.624], [4.647, 9.438, 7.428], [2.816, 10.33, 9.474], [0.233, 6.815, 6.174], [1.908, 10.267, 8.146], [6.268, 4.406, 8.632], [8.918, 1.454, 7.945], [4.84, 5.424, 6.025], [2.464, 10.475, 14.466], [10.433, 8.205, 8.423], [2.498, 8.839, 14.616], [3.015, 1.221, 10.31], [7.622, 9.087, 7.702], [9.14, 7.083, 10.472], [4.16, 0.255, 6.575], [5.475, 5.844, 8.599], [7.437, 10.546, 15.367], [4.175, 7.852, 7.181], [10.364, 5.351, 6.812], [8.543, 8.26, 6.649], [1.026, 4.237, 6.955], [7.517, 1.711, 13.176], [6.633, 3.88, 10.115], [4.233, 2.712, 5.431], [6.945, 0.342, 13.846], [5.255, 3.833, 6.046], [0.204, 4.557, 18.892], [6.688, 1.087, 22.499], [6.881, 2.591, 18.472], [6.691, 4.586, 22.509], [1.437, 1.085, 22.5], [0.59, 1.153, 18.932], [2.732, 9.827, 22.131], [2.141, 7.211, 16.713], [9.44, 4.494, 16.995], [9.458, 2.835, 20.74], [5.472, 0.973, 18.896], [9.358, 4.072, 15.12], [7.199, 1.78, 11.57], [9.13, 8.087, 22.552], [6.736, 6.333, 20.548], [4.352, 0.855, 17.024], [5.444, 4.7, 18.849], [6.733, 9.836, 20.542], [1.306, 6.336, 18.324], [3.044, 10.093, 17.737], [2.629, 4.789, 18.2], [8.103, 9.103, 15.255], [6.737, 2.843, 20.546], [0.972, 3.089, 13.782], [10.2, 2.023, 15.113], [1.485, 6.331, 20.548], [2.735, 2.83, 22.134], [6.689, 8.088, 22.501], [4.255, 4.279, 17.173], [3.212, 2.436, 17.617], [7.984, 9.833, 22.126], [4.205, 9.829, 20.74], [0.071, 1.084, 21.026], [7.985, 2.833, 22.13], [6.273, 10.385, 16.571], [7.985, 6.334, 22.133], [2.734, 6.328, 22.135], [0.07, 8.084, 21.027], [3.878, 8.081, 22.558], [6.62, 6.473, 18.226], [3.883, 4.579, 22.56], [7.844, 4.355, 18.119], [5.319, 8.081, 21.03], [8.057, 8.125, 18.111], [4.207, 6.331, 20.747], [7.01, 9.813, 18.495], [1.436, 8.08, 22.503], [0.074, 4.584, 21.03], [1.102, 0.614, 15.066], [1.213, 9.86, 18.332], [9.129, 1.081, 22.551], [9.456, 9.835, 20.734], [4.262, 3.475, 12.832], [3.877, 1.076, 22.553], [1.487, 2.84, 20.546], [3.751, 3.968, 15.233], [5.271, 6.134, 16.564], [10.181, 6.285, 17.127], [9.332, 8.062, 16.324], [5.324, 4.583, 21.034], [5.644, 2.744, 16.859], [1.489, 2.93, 18.466], [6.754, 2.848, 13.972], [4.21, 2.833, 20.746], [1.483, 9.832, 20.544], [9.133, 4.582, 22.554], [5.319, 1.081, 21.028], [5.626, 8.087, 18.864], [2.568, 4.325, 13.433], [1.44, 4.583, 22.508], [0.568, 8.063, 19.008], [9.457, 6.334, 20.744], [9.167, 1.879, 13.285], [5.249, 3.574, 14.281], [3.766, 0.634, 15.176], [10.079, 5.681, 13.616], [8.309, 6.76, 13.519], [10.415, 2.872, 12.225], [0.255, 2.911, 16.899], [5.331, 5.129, 11.738], [8.04, 1.026, 18.56]]}, "run_times": ["melt and quench of 2 cells with the learned potential PET-MAD, 64 runs (153 atoms): 3,004 to 7,152 s each on 4 vCPUs (AMD EPYC).", "r²SCAN relaxation, 128 runs (153 atoms): 80 to 699 s each on 16 vCPUs (AMD EPYC, Intel Xeon).", "HSE06 single point, 4 runs (153 atoms): 375 to 753 s each on 16 vCPUs (AMD EPYC, Intel Xeon)."]}